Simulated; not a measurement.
{"formula": "Ba4Hg3In", "space_group": "I4/mmm", "property": "Bader charges", "method": {"name": "r²SCAN, with Bader's analysis of the density", "program": "our DFT code", "known_error": "In our tests on over 100 crystals, our DFT code's and VASP's mean charges of an element differed by 0.01 e in the median, and by about 0.3 e at most, in perchlorates, where our DFT code's match a calculation with all the electrons."}, "notes": ["Sites are numbered by element in the order of the structure's list, and are given only where an element's atoms differ by 0.05 e or more.", "A Bader charge is not an oxidation state: in a salt it's usually smaller, and in an alloy it also counts how the atoms share the space.", "Our own script averages the atoms' charges, and gives any maximum of the density on a bond between two like atoms of a non-metal or metalloid to those atoms.", "Electrons between the atoms, as in an electride, count as an atom's unless the density has a maximum there.", "The values leave out spin–orbit coupling."], "values": {"mean_charges_e": {"Ba": 1.13, "Hg": -1.09, "In": -1.28}, "charges_of_unlike_sites_e": {"Hg1": -1.03, "Hg2": -1.11}, "mean_basin_volumes_Å3": {"Ba": 30.9, "Hg": 41.9, "In": 45.8}}, "structure": {"cell": {"a": 5.943, "c": 16.708}, "sites": [["Ba", "8g", 0, 0.5, 0.126], ["Hg", "2a", 0, 0, 0], ["Hg", "4e", 0, 0, 0.2512], ["In", "2b", 0, 0, 0.5]], "relaxed_in": "r²SCAN", "starting_structure": "a calculated one from the Alexandria database"}, "ground_state": {"method": "r²SCAN", "program": "our DFT code", "energy_above_hull_meV_per_atom": 11, "magnetic_order": "none"}, "run_times": {"this_property": ["Our DFT code, r²SCAN single point with Bader charges (8 atoms, 288 k-points): 26 s on 4 vCPUs (Intel Xeon)."]}}